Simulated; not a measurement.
{"formula": "NbMnB4", "space_group": "Pbam", "property": "magnetic ground state among collinear orders", "method": {"name": "r²SCAN", "program": "dft", "known_error": "On metals of V to Ni other than oxides and halides in our tests, it told rightly whether a magnet has a net moment or is an antiferromagnet in 82 of 96, made strong magnets' net moments 14% too large on average, and gave moments to 13 of 22 that have no magnetic order. Its competing phases and elements may have used any of our builds. Put on one zero, their energies agreed within 0.13 meV per atom in nine of ten, but about one magnetic run in fifty ended in another state."}, "notes": ["The moments are spins alone, and a site's is that within a sphere whose radius is about 0.4 of its atom's shortest bond.", "Plain r²SCAN's moments in the antiferromagnetic metals that we tested were about right where the measured ones are large, but 1 to 2 μB too high where those are about 2 μB or less. Plain r²SCAN also gives moments, small or large, to many metals that have no magnetic order."], "caution": "Some of these results are doubtful; see the notes after them.", "structure": {"cell": {"a": 5.728, "b": 11.202, "c": 3.175}, "sites": [["Nb", "4g", 0.1356, 0.1534, 0], ["Mn", "4g", 0.1346, 0.4107, 0], ["B", "4h", 0.0224, 0.694, 0.5], ["B", "4h", 0.118, 0.5483, 0.5], ["B", "4h", 0.1298, 0.9669, 0.5], ["B", "4h", 0.205, 0.8115, 0.5]], "relaxed_in": "r²SCAN", "starting_structure": "a calculated one from the Alexandria database"}, "values": {"magnetic_order": "antiferromagnetic", "kind_of_order_is_decided_in_this_method": true, "net_moment_μB_per_formula_unit": 0.0, "site_moments_μB": {"Mn": [1.82, -1.82]}, "list_of_orders": [{"order": "parallel spins", "energy_meV_per_magnetic_atom": 0}, {"order": "spins opposed in all of the Mn–Mn pairs at 2.57 Å, none at 3.13 Å, none at 4.62 Å and all at 4.65 Å", "energy_meV_per_magnetic_atom": 5.6}, {"order": "spins opposed in none of the Mn–Mn pairs at 2.57 Å, all at 3.13 Å, half at 4.62 Å and all at 4.65 Å", "energy_meV_per_magnetic_atom": 11.8}, {"order": "the ground state's order (spins opposed in none of the Mn–Mn pairs at 2.57 Å, all at 3.13 Å, all at 4.62 Å and none at 4.65 Å)", "energy_meV_per_magnetic_atom": 12.7}]}, "ground_state": {"method": "r²SCAN", "program": "dft", "energy_above_hull_meV_per_atom": 126}, "notes_on_the_results": {"notes": ["By their coarse meshes of k-points, the list's energies can be several meV off.", "Spins are parallel out to 2.53 Å, and opposed in all of the Mn–Mn pairs at 3.18 Å and in all at 4.06 Å.", "This is the lowest state found from 20 collinear starts. The list's distances and energies, per Mn, are from rougher runs with fewer k-points, on the structure relaxed from parallel spins. With the two compared states relaxed and with the full k-points, this state lies 5.6 meV per Mn below parallel spins. The list leaves out further states, from +12.8 up.", "This order ends lower than in the list, after a relaxation that strains the crystal by up to 1.4%."]}}